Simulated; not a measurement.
{"formula": "NiCu5Zn4", "space_group": "P4/mmm", "property": "orbital make-up of the electronic states", "method": {"name": "r²SCAN, with Löwdin's projections of the states", "program": "our DFT code", "known_error": "In our tests on 61 crystals, our DFT code and VASP agreed within 0.05 eV on a centre and 1 point on a share nine times in ten, but another choice of orbitals often changes a share by 10 to 60% of itself, and typically moves a centre by 0.1 eV, or by 0.3 for an early metal's d and 0.7 for a metal's p."}, "notes": ["Our DFT code projects the states on free atoms' orbitals, made orthogonal by Löwdin's method, and our own script averages over energy, so counts and shares are approximate.", "A shell's centre is the mean energy of the middle 80% of its filled states, over all its element's atoms, and its marks are the means around their 10% and 90% points. Its count includes its share of the bonds, so a formally empty shell has one too.", "In our tests against measurement (in arXiv:1505.05245 and arXiv:2007.11150), r²SCAN put the d states of Zn and Cd 1.6 to 3.2 eV too high.", "Energies are from the Fermi level, and states are counted down to −12 eV, or −17 for Zn 3d. A shell may have gaps between its marks, so its centre is a mean and needn't be a level. Weight in a distant band can pull a mark far out, and the centre too.", "Densities of states are of both spins, and are converged to about 5%, except beside narrow peaks and in dips. Those at the Fermi level are averaged over about 0.1 eV, so beside a steep edge they take in its tail."], "caution": "Some of these results are doubtful; see the notes after them.", "values": {"filled_shells": {"Ni 3d": {"electrons_per_atom": 9.0, "centre_eV": -1.54, "lower_mark_eV": -3.7, "upper_mark_eV": -0.6}, "Cu 3d": {"electrons_per_atom": 9.8, "centre_eV": -3.37, "lower_mark_eV": -4.5, "upper_mark_eV": -2.3}, "Zn 3d": {"electrons_per_atom": 10.0, "centre_eV": -7.76, "lower_mark_eV": -8.2, "upper_mark_eV": -7.1}}, "states_at_the_fermi_level_per_eV_per_atom": 0.31, "mean_states_per_eV_per_atom_in_ranges_from_the_fermi_level": {"−1.5 to 0 eV": 0.69, "−0.3 to 0 eV": 0.34, "0 to 0.3 eV": 0.32, "0 to 1.5 eV": 0.25}, "shares_at_the_fermi_level_percent": {"Ni 3d": 26, "Cu 3d": 14, "Zn 3d": 1, "the rest": 59}, "states_at_the_fermi_level_per_eV_per_atom_of_its_element": {"Ni 3d": 0.82, "Cu 3d": 0.085, "Zn 3d": 0.007}}, "structure": {"cell": {"a": 2.897, "c": 14.427}, "sites": [["Ni", "1a", 0, 0, 0], ["Cu", "1d", 0.5, 0.5, 0.5], ["Cu", "2h", 0.5, 0.5, 0.093], ["Cu", "2h", 0.5, 0.5, 0.2952], ["Zn", "2g", 0, 0, 0.1914], ["Zn", "2g", 0, 0, 0.3979]], "relaxed_in": "r²SCAN", "starting_structure": "a calculated one from the Alexandria database"}, "ground_state": {"method": "r²SCAN", "program": "our DFT code", "energy_above_hull_meV_per_atom": 55, "magnetic_order": "ferromagnetic", "kind_of_order_is_decided_in_this_method": false}, "notes_on_the_results": {"notes": ["Within 1.5 eV of the Fermi level the density of states, per eV and atom and averaged over about 0.1 eV, is highest (0.97) at −1.15 eV. It stays above half of that from −1.98 to −0.53 eV, which reaches beyond those 1.5 eV. Within 1.5 eV of the Fermi level it is lowest (0.19) at the upper end of that range.", "The rest of the states lies in shells that aren't named, such as most elements' outer s, or in no orbital, as between the atoms. At the Fermi level it is so large that the named shells are a poor description. Most metals' empty p shells aren't projected on, so their neighbours' counts and shares take in part of that weight.", "The remaining notes are on the crystal's structure and ground state.", "The magnetic order is undecided, since the lowest states are too close to rank with confidence. DFT often gives a metal weak moments that the real one lacks, so this one's may not be real."]}, "run_times": {"this_property": ["Our DFT code, r²SCAN single point with density of states, 2 runs (10 atoms, 2,645-point k-mesh for the density of states, spin-polarised): 52 s (432 k-points) and 97 s (1,296 k-points) on 16 vCPUs (AMD EPYC)."]}}